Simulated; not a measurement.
{"formula": "Co5Pt2", "space_group": "C2/m", "property": "orbital make-up of the electronic states", "method": {"name": "r²SCAN, with Löwdin's projections of the states", "program": "our DFT code", "known_error": "In our tests on 61 crystals, our DFT code and VASP agreed within 0.05 eV on a centre and 1 point on a share nine times in ten, but another choice of orbitals often changes a share by 10 to 60% of itself, and typically moves a centre by 0.1 eV, or by 0.3 for an early metal's d and 0.7 for a metal's p."}, "notes": ["Our DFT code projects the states on free atoms' orbitals, made orthogonal by Löwdin's method, and our own script averages over energy, so counts and shares are approximate.", "A shell's centre is the mean energy of the middle 80% of its filled states, over all its element's atoms, and its marks are the means around their 10% and 90% points. Its count includes its share of the bonds, so a formally empty shell has one too.", "Energies are from the Fermi level, and states are counted down to −12 eV. A shell may have gaps between its marks, so its centre is a mean and needn't be a level. Weight in a distant band can pull a mark far out, and the centre too.", "Densities of states are of both spins, and are converged to about 5%, except beside narrow peaks and in dips. Those at the Fermi level are averaged over about 0.1 eV, so beside a steep edge they take in its tail.", "The rest of the states lies in shells that aren't named, such as most elements' outer s, or in no orbital, as between the atoms. Most metals' empty p shells aren't projected on, so their neighbours' counts and shares take in part of that weight.", "These states are calculated without spin–orbit coupling, which would split Pt 5d.", "The remaining notes are on the crystal's structure and ground state.", "r²SCAN puts the magnetic metals Cr, Fe and Co too low in energy beside many of their compounds, so one that has been made can seem unstable, most of all where that element is among its competing phases.", "r²SCAN can give a metal moments that are too large, or that the real one lacks, and can choose the wrong order."], "values": {"filled_shells": {"Co 3d": {"electrons_per_atom": 7.7, "centre_eV": -2.76, "lower_mark_eV": -5.2, "upper_mark_eV": -0.8}, "Pt 5d": {"electrons_per_atom": 9.0, "centre_eV": -4.09, "lower_mark_eV": -6.1, "upper_mark_eV": -1.3}}, "states_at_the_fermi_level_per_eV_per_atom": 0.79, "mean_states_per_eV_per_atom_in_ranges_from_the_fermi_level": {"−1.5 to 0 eV": 1.16, "−0.3 to 0 eV": 0.85, "0 to 0.3 eV": 0.79, "0 to 1.5 eV": 1.06}, "shares_at_the_fermi_level_percent": {"Co 3d": 77, "Pt 5d": 11, "the rest": 12}, "states_at_the_fermi_level_per_eV_per_atom_of_its_element": {"Co 3d": 0.85, "Pt 5d": 0.31}}, "structure": {"cell": {"a": 8.197, "b": 3.654, "c": 5.804, "beta": 98.7}, "sites": [["Co", "2a", 0, 0, 0], ["Co", "4i", 0.1498, 0, 0.4258], ["Co", "4i", 0.2865, 0, 0.8563], ["Pt", "4i", 0.4278, 0, 0.2789]], "relaxed_in": "r²SCAN", "starting_structure": "a calculated one from the Alexandria database"}, "ground_state": {"method": "r²SCAN", "program": "our DFT code", "energy_above_hull_meV_per_atom": 56, "magnetic_order": "ferromagnetic"}, "notes_on_the_results": {"notes": ["Within 1.5 eV of the Fermi level the density of states, per eV and atom and averaged over about 0.1 eV, is highest (1.89) at the lower end of that range. Within 1.5 eV of the Fermi level it is lowest (0.49) at the upper end of that range."]}, "run_times": {"this_property": ["Our DFT code, r²SCAN single point with density of states (7 atoms, 726 k-points, 4,800-point k-mesh for the density of states, spin-polarised): 91 s on 16 vCPUs (AMD EPYC)."]}}